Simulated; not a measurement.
{"material": "amorphous SiO₂/largely crystalline HfO₂ with an oxide layer of 75% P and 25% Pr", "family": "dipole layers between amorphous silica and largely crystalline hafnia", "design": {"dopant": "P", "codopant": "Pr", "share": 25}, "added_cations_1e14_per_cm2": {"P": 5.44, "Pr": 1.81}, "method": "Learned potentials made this structure. NEP89 quenched the two films, and PET-MAD relaxed them, and then, with every mass set to 25 u, melted the middle of the stack at 5000 K, held it at 3200 K for 4.5 ps, cooled it to 1400 K in 9 ps and then to 100 K, and relaxed it. r²SCAN in our DFT code at 500 eV (PAW, Γ point, dipole correction) then relaxed it for up to 12 steps, towards 0.12 eV/Å. Atoms tagged 0 stayed where the potentials put them, and those tagged 2 moved as one body. The undoped stacks' and crystalline oxides' values were calculated beforehand in our DFT code, with the same PAW files. A threshold shift is the vacuum step of a blank, which is the same stack with a layer of HfO₂, less this stack's. The learned potential is poor for open 4f shells, so it melted La in place of Pr, and only the DFT relaxation tells the two apart. There Pr is trivalent, with its 4f electrons held in the core, so their levels are left out of the gap. In trials with P alone, no chain of bonds joined the silica to the hafnia in 3 of 16 cells. The shift of such a cell is that of two separate faces with the oxide between them, and not of a bonded gate stack.", "check_against_measurements": "This method missed its check: for six elements, differences between mean shifts were 0.32 V off, where 0.25 was allowed and predicting no change gives 0.44. That supports a large change's direction, and not its size. The other quantities are unchecked. No measured shift was compared for P. No measured shift was compared for Pr.", "limits": "There is no silicon channel, gate metal or fixed charge, and the layer was put at the interface by hand. The potentials have no explicit long-range electrostatics. PET-MAD's energies favour large dipoles more than r²SCAN's do, so it probably exaggerates differences between layers. The slab's free faces can set its gap. The melt's height is fixed by an assumed volume for each oxide, which the added thickness mostly repeats.", "note": "This is one small glass. Its step scatters from glass to glass by 0.6 to 1.2 V, depending on the layer, so only the mean of many is a prediction. A state's shares are as our DFT code divides it among the atoms, and another division would give other shares.", "caution": "Some of these results are doubtful; see the notes after them.", "zero_of_the_shifts": "The blank only adds HfO₂ to HfO₂, which should shift nothing, yet its vacuum step lies 0.26 ± 0.05 V from that of the stack with no layer, for an unknown cause. So the zero of these shifts is unsure by about that much, and those from the blank were mostly more negative than the measured ones.", "threshold_shift_of_all_cells_V": {"mean": -0.481, "standard_error": 0.098, "cells": 127, "mean_from_the_stack_with_no_layer": -0.208}, "r2SCAN": {"vacuum_step_hafnia_less_silica_eV": -1.784, "slab_gap_eV": 4.248, "highest_filled_state_shares": {"O": 0.93, "Si": 0.0, "Hf": 0.06, "P": 0.01, "Pr": 0.0}, "lowest_empty_state_shares": {"O": 0.39, "Si": 0.0, "Hf": 0.61, "P": 0.0, "Pr": 0.0}, "threshold_shift_V": 0.089, "largest_force_left_eV_per_angstrom": 0.073, "dopants": {"P": {"effective_coordination_number": 3.95, "oxygen_bond_angstrom": 1.539, "share_of_its_oxygens_on_Si": 0.12, "share_of_its_oxygens_on_Hf": 0.71}, "Pr": {"effective_coordination_number": 4.32, "oxygen_bond_angstrom": 2.351, "share_of_its_oxygens_on_Si": 0.2, "share_of_its_oxygens_on_Hf": 0.4}}, "Si_O_Si_bridges": 43, "oxygens_on_one_Si": 10, "O_O_bonds": 0}, "structure_from_the_learned_potentials": {"cell_angstrom": [10.5, 10.5, 30.0], "elements": "O O O O O Si Si O O O O O O O Si O O Si O O O Si Si Si Si O O Si O O O Si O Si O O O O O O O Si O O O Si O Si O O Si Si O O Si O Si O O Si Si O O O Si O Si O O Si O Si O O O O Hf Hf O Hf Hf O O O O O O O O Hf O O Hf Hf O Hf O Hf Hf O O O Hf O Hf Hf O Hf O Hf O O O O Hf O Hf Hf O Hf O Hf O Hf O O O O O O O O O O O O O O O Hf Hf Hf O O O O P O O P Pr P O O O P O Pr O O P O O O O O O P O O", "tags": "00010000110000011110000101110100111110010010011010111110110100111001111021121221221111122221212221111121122211212212122211121112221211222121211211111111111111111111111111", "positions_angstrom": [[8.595, 2.858, 5.168], [7.49, 2.323, 7.479], [4.572, 2.184, 7.763], [3.222, 5.943, 12.649], [8.938, 7.068, 8.42], [7.246, 3.088, 6.07], [4.482, 1.883, 6.174], [7.182, 4.684, 6.352], [7.325, 3.995, 11.43], [3.822, 0.389, 9.733], [0.291, 10.341, 7.833], [3.583, 8.041, 5.716], [9.866, 8.601, 6.127], [5.073, 6.066, 6.281], [10.054, 2.414, 5.771], [7.904, 9.251, 13.797], [1.802, 0.735, 14.28], [5.049, 1.341, 9.194], [6.34, 2.053, 12.768], [5.875, 2.416, 5.49], [7.478, 7.368, 6.318], [3.532, 6.531, 6.321], [8.811, 2.454, 8.401], [5.872, 7.185, 9.71], [6.568, 6.095, 6.855], [8.943, 4.082, 8.979], [2.203, 8.809, 10.436], [3.256, 0.966, 15.014], [2.935, 6.519, 7.841], [3.187, 5.011, 10.075], [10.207, 0.818, 5.433], [3.209, 9.513, 6.304], [3.523, 2.551, 15.133], [0.813, 9.342, 11.109], [1.228, 0.306, 11.683], [3.257, 0.055, 16.365], [9.036, 1.184, 9.353], [2.65, 5.409, 5.507], [6.499, 6.269, 8.476], [5.462, 2.543, 10.198], [4.184, 0.282, 5.929], [2.167, 3.931, 6.048], [0.703, 5.673, 9.171], [8.343, 9.506, 7.945], [10.048, 2.59, 7.381], [9.542, 5.664, 9.21], [4.392, 0.24, 14.116], [9.527, 10.202, 8.843], [8.872, 6.018, 10.677], [0.786, 3.398, 5.344], [4.068, 5.378, 11.43], [9.058, 9.66, 12.731], [10.171, 9.309, 9.977], [4.6, 8.182, 9.527], [0.779, 0.981, 13.086], [2.064, 4.099, 7.682], [3.44, 9.311, 9.473], [9.798, 0.428, 13.444], [1.741, 9.798, 5.709], [8.358, 5.125, 11.902], [8.673, 8.107, 7.151], [3.147, 9.31, 7.906], [0.85, 4.376, 14.427], [7.02, 8.238, 10.159], [6.752, 9.766, 10.65], [3.262, 2.797, 5.643], [2.335, 5.307, 8.753], [5.39, 6.17, 10.877], [6.321, 0.272, 9.4], [5.972, 3.117, 11.626], [5.659, 9.82, 11.819], [0.245, 10.005, 6.243], [3.847, 2.77, 24.765], [2.415, 3.129, 20.797], [0.622, 2.578, 12.763], [1.405, 2.769, 24.825], [6.026, 9.58, 19.374], [2.555, 4.519, 24.4], [9.055, 8.018, 22.811], [2.517, 9.897, 18.012], [10.466, 6.268, 23.301], [9.096, 9.774, 24.761], [5.242, 6.163, 21.175], [8.573, 10.416, 17.607], [2.16, 9.866, 20.451], [5.096, 9.446, 21.159], [7.612, 2.474, 20.275], [9.095, 2.773, 24.764], [6.654, 2.771, 24.818], [2.554, 1.018, 24.399], [6.335, 1.021, 23.0], [7.006, 7.588, 20.048], [7.801, 4.52, 24.392], [3.468, 4.745, 20.491], [1.405, 9.767, 24.824], [10.468, 2.77, 23.295], [9.057, 1.027, 22.807], [7.848, 9.198, 15.98], [1.601, 1.395, 20.413], [7.807, 9.87, 20.352], [7.416, 5.171, 20.352], [9.39, 8.105, 16.169], [2.554, 8.017, 24.401], [9.784, 4.775, 18.654], [9.662, 6.428, 17.3], [5.216, 6.271, 23.291], [6.33, 4.521, 23.001], [7.801, 8.02, 24.393], [6.348, 5.022, 15.245], [8.895, 0.946, 20.785], [3.807, 1.021, 22.813], [9.711, 7.692, 18.846], [6.654, 6.271, 24.817], [3.848, 9.773, 24.771], [9.117, 8.131, 20.599], [3.806, 8.025, 22.814], [3.348, 8.349, 20.751], [7.804, 1.021, 24.391], [1.083, 1.02, 23.009], [10.47, 9.768, 23.294], [6.392, 8.623, 17.387], [9.343, 4.517, 20.477], [5.821, 1.068, 19.252], [5.217, 2.77, 23.292], [9.882, 1.857, 16.833], [7.666, 6.1, 17.526], [10.259, 2.65, 21.131], [1.081, 4.521, 23.014], [1.407, 6.268, 24.832], [3.85, 6.271, 24.768], [10.168, 9.811, 21.213], [6.655, 9.771, 24.819], [2.662, 6.484, 20.896], [2.79, 5.172, 18.595], [9.052, 4.527, 22.809], [3.803, 4.525, 22.811], [9.096, 6.27, 24.772], [5.436, 5.966, 18.869], [1.083, 8.015, 23.012], [5.946, 6.663, 16.984], [5.216, 9.772, 23.295], [6.194, 0.259, 13.504], [1.258, 5.932, 16.731], [6.332, 8.022, 23.002], [2.227, 7.675, 18.199], [8.151, 10.191, 11.452], [9.957, 0.604, 17.671], [7.587, 5.955, 13.133], [4.181, 8.948, 18.905], [10.331, 3.65, 13.602], [7.786, 2.708, 16.124], [7.49, 5.938, 14.696], [10.344, 8.694, 12.311], [0.579, 10.126, 17.367], [7.084, 0.602, 15.377], [2.487, 6.298, 17.58], [8.826, 5.569, 15.294], [3.131, 4.699, 14.593], [2.429, 1.246, 18.715], [9.776, 4.594, 12.497], [6.345, 6.194, 20.088], [3.768, 6.31, 16.618], [4.717, 4.022, 12.134], [6.904, 7.328, 15.161], [9.991, 6.285, 21.162], [10.201, 1.052, 19.188], [9.16, 3.019, 14.302], [6.232, 2.554, 19.475], [6.502, 3.178, 18.128], [5.212, 3.292, 20.361]]}, "structure_after_r2SCAN": {"cell_angstrom": [10.5, 10.5, 30.0], "elements": "O O O O O Si Si O O O O O O O Si O O Si O O O Si Si Si Si O O Si O O O Si O Si O O O O O O O Si O O O Si O Si O O Si Si O O Si O Si O O Si Si O O O Si O Si O O Si O Si O O O O Hf Hf O Hf Hf O O O O O O O O Hf O O Hf Hf O Hf O Hf Hf O O O Hf O Hf Hf O Hf O Hf O O O O Hf O Hf Hf O Hf O Hf O Hf O O O O O O O O O O O O O O O Hf Hf Hf O O O O P O O P Pr P O O O P O Pr O O P O O O O O O P O O", "tags": "00010000110000011110000101110100111110010010011010111110110100111001111021121221221111122221212221111121122211212212122211121112221211222121211211111111111111111111111111", "positions_angstrom": [[8.595, 2.858, 5.168], [7.49, 2.323, 7.479], [4.572, 2.184, 7.763], [3.21, 5.94, 12.646], [8.938, 7.068, 8.42], [7.246, 3.088, 6.07], [4.482, 1.883, 6.174], [7.182, 4.684, 6.352], [7.334, 3.984, 11.39], [3.816, 0.384, 9.732], [0.291, 10.341, 7.833], [3.583, 8.041, 5.716], [9.866, 8.601, 6.127], [5.073, 6.066, 6.281], [10.054, 2.414, 5.771], [7.833, 9.243, 13.711], [1.722, 0.871, 14.272], [5.04, 1.33, 9.174], [6.329, 2.046, 12.731], [5.875, 2.416, 5.49], [7.478, 7.368, 6.318], [3.532, 6.531, 6.321], [8.811, 2.454, 8.401], [5.866, 7.179, 9.704], [6.568, 6.095, 6.855], [8.946, 4.083, 8.971], [2.201, 8.784, 10.432], [3.217, 1.08, 14.921], [2.935, 6.519, 7.841], [3.184, 5.015, 10.075], [10.207, 0.818, 5.433], [3.209, 9.513, 6.304], [3.532, 2.644, 15.085], [0.805, 9.302, 11.102], [1.222, 0.255, 11.697], [3.271, 0.142, 16.262], [9.042, 1.185, 9.354], [2.65, 5.409, 5.507], [6.499, 6.269, 8.476], [5.486, 2.521, 10.171], [4.184, 0.282, 5.929], [2.167, 3.931, 6.048], [0.703, 5.675, 9.158], [8.343, 9.506, 7.945], [10.048, 2.59, 7.381], [9.545, 5.665, 9.182], [4.27, 0.323, 13.95], [9.527, 10.202, 8.843], [8.852, 6.047, 10.627], [0.786, 3.398, 5.344], [4.064, 5.376, 11.431], [9.013, 9.634, 12.673], [10.175, 9.299, 9.962], [4.601, 8.179, 9.508], [0.712, 0.971, 13.052], [2.064, 4.099, 7.682], [3.438, 9.303, 9.472], [9.757, 0.37, 13.437], [1.741, 9.798, 5.709], [8.351, 5.137, 11.831], [8.673, 8.107, 7.151], [3.147, 9.31, 7.906], [0.745, 4.212, 14.389], [7.027, 8.222, 10.132], [6.738, 9.752, 10.586], [3.262, 2.797, 5.643], [2.335, 5.307, 8.753], [5.381, 6.185, 10.886], [6.308, 0.251, 9.337], [5.973, 3.121, 11.59], [5.619, 9.789, 11.729], [0.245, 10.005, 6.243], [3.712, 2.891, 24.61], [2.292, 3.228, 20.641], [0.445, 2.524, 12.623], [1.27, 2.89, 24.671], [5.918, 9.664, 19.217], [2.419, 4.64, 24.245], [8.919, 8.139, 22.656], [2.431, 10.001, 17.847], [10.331, 6.389, 23.146], [8.96, 9.895, 24.607], [5.154, 6.26, 21.025], [8.511, 10.515, 17.438], [2.053, 9.955, 20.315], [4.994, 9.55, 21.001], [7.458, 2.525, 20.067], [8.959, 2.894, 24.609], [6.518, 2.892, 24.664], [2.418, 1.139, 24.244], [6.199, 1.142, 22.846], [6.93, 7.671, 19.93], [7.665, 4.641, 24.238], [3.365, 4.827, 20.335], [1.27, 9.888, 24.669], [10.333, 2.891, 23.14], [8.922, 1.148, 22.653], [7.803, 9.234, 15.869], [1.486, 1.484, 20.257], [7.706, 9.989, 20.155], [7.329, 5.242, 20.204], [9.386, 8.21, 16.056], [2.418, 8.138, 24.246], [9.838, 4.942, 18.567], [9.656, 6.528, 17.169], [5.081, 6.392, 23.136], [6.195, 4.642, 22.847], [7.666, 8.141, 24.238], [6.466, 4.994, 15.188], [8.782, 1.069, 20.618], [3.671, 1.142, 22.659], [9.664, 7.829, 18.71], [6.519, 6.392, 24.662], [3.712, 9.894, 24.616], [9.02, 8.262, 20.433], [3.67, 8.146, 22.659], [3.243, 8.444, 20.592], [7.668, 1.142, 24.236], [0.947, 1.141, 22.855], [10.334, 9.889, 23.14], [6.338, 8.653, 17.268], [9.274, 4.649, 20.336], [5.659, 1.146, 19.04], [5.081, 2.891, 23.137], [9.73, 2.019, 16.694], [7.683, 6.184, 17.439], [10.126, 2.765, 20.98], [0.945, 4.642, 22.859], [1.272, 6.389, 24.677], [3.714, 6.392, 24.613], [10.057, 9.951, 21.056], [6.52, 9.892, 24.664], [2.57, 6.572, 20.724], [2.738, 5.26, 18.427], [8.916, 4.647, 22.654], [3.668, 4.646, 22.656], [8.96, 6.391, 24.618], [5.377, 6.052, 18.726], [0.947, 8.136, 22.858], [5.947, 6.687, 16.863], [5.08, 9.892, 23.141], [6.089, 0.247, 13.401], [1.287, 5.949, 16.483], [6.197, 8.143, 22.847], [2.115, 7.74, 17.971], [8.13, 10.196, 11.391], [9.867, 0.752, 17.497], [7.594, 5.97, 13.057], [4.069, 9.012, 18.753], [10.216, 3.611, 13.487], [7.584, 2.685, 15.915], [7.54, 5.968, 14.612], [10.304, 8.66, 12.282], [0.518, 10.319, 17.164], [6.94, 0.585, 15.271], [2.457, 6.369, 17.395], [8.906, 5.702, 15.187], [2.924, 4.788, 14.615], [2.346, 1.331, 18.582], [9.79, 4.637, 12.405], [6.268, 6.277, 19.953], [3.76, 6.372, 16.468], [4.723, 4.018, 12.092], [6.887, 7.333, 15.052], [9.877, 6.42, 21.027], [10.108, 1.171, 19.024], [8.965, 3.072, 14.116], [6.093, 2.625, 19.263], [6.37, 3.258, 17.922], [5.087, 3.378, 20.155]]}, "notes_on_the_results": {"known_limit": "Where our DFT code holds a lanthanide's 4f shell in the core, it uses pslibrary's PAW files with an added f projector. That projector was set by agreement with VASP, so a repeat in VASP isn't wholly independent. "}, "run_times": ["melt and quench of 2 cells with the learned potential PET-MAD, 64 runs (170 atoms): 2,153 to 7,219 s each on 4 vCPUs (AMD EPYC, Intel Xeon).", "r²SCAN relaxation in our DFT code, 128 runs (170 atoms): 154 to 1,458 s each on 16 vCPUs (AMD EPYC, Intel Xeon).", "HSE06 single point in our DFT code, 4 runs (170 atoms): 589 to 889 s each on 16 vCPUs (AMD EPYC, Intel Xeon)."]}